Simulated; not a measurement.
{"formula": "TaNbIr2", "space_group": "P4/mmm", "property": "Mössbauer parameters", "of": {"nucleus": "193Ir"}, "method": {"name": "r²SCAN", "program": "dft", "known_error": "These runs use's own PAW data, which differ from the ground state's."}, "notes": ["Spin–orbit coupling is left out, which can move the gradients at and beside Ta and Ir. In our tests it moved some heavy elements' by next to nothing, and Bi's in Bi₂Se₃ by over half."], "structure": {"cell": {"a": 2.868, "c": 7.707}, "sites": [["Ta", "1a", 0, 0, 0], ["Nb", "1b", 0, 0, 0.5], ["Ir", "2h", 0.5, 0.5, 0.2469]], "relaxed_in": "r²SCAN", "starting_structure": "a calculated one from the Alexandria database"}, "values": {"sites": {"Ir": {"isomer_shift_mm_per_s": 1.01, "quadrupole_splitting_mm_per_s": 0.67, "Vzz_1e21_V_per_m2": 4.33, "asymmetry": 0, "Vzz_axis": "along c"}}}, "ground_state": {"method": "r²SCAN", "program": "dft", "energy_above_hull_meV_per_atom": 15, "magnetic_order": "none"}, "notes_on_the_results": {"notes": ["The parameters are for atoms at rest. Velocities are for the γ ray of 73 keV. The splitting has the sign of eQVzz, for the ground level's tabulated quadrupole moment Q of +751 mb (Stone, IAEA, INDC(NDS)-0833, 2021).", "By Löwdin's projections in the DFT code, Ir's d orbitals hold 7.91 electrons, and dxy + dx²−y² − (dxz + dyz)/2 − dz² is 0.00, with z along the axis of Vzz. These counts move charge from anions to cations, so they compare only between sites with like neighbours, and to about 0.03 electron. A positive imbalance makes Vzz more positive, but uneven p orbitals, which aren't counted, often outweigh it.", "The isomer shift is against Ir metal, from the density at the nucleus by a straight line that is fitted to the measured shifts of 7 sites. So few sites make the known error itself unsure, and five of them are complex ions, which we calculated in salts of our own choice."]}, "run_times": {"this_property": ["r²SCAN single point with electric field gradients (4 atoms, 15,680 k-points): 3.4 min on 4 vCPUs (Intel Xeon).", "r²SCAN single point with electric field gradients on a coarser k-mesh as a check (4 atoms, 6,174 k-points): 30 s on 4 vCPUs (Intel Xeon).", "r²SCAN single point (4 atoms, 3,380 k-points): 18 s on 4 vCPUs (AMD EPYC).", "Together these used 17 vCPU-minutes."]}}